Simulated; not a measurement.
{"formula": "Rb3Cu2HgF9", "space_group": "P-3m1", "property": "band gap", "method": {"name": "HSE06, without phonons or spin–orbit coupling", "program": "dft", "known_error": "In our tests on 44 magnetic insulators of 3d metals, HSE06 missed the measured gap, mostly an edge of absorption, by 0.7 eV on average, and was usually too wide."}, "notes": ["The least direct gap is taken within one spin.", "HSE06's band edges were sought on its k-mesh, at points where the ground state's bands lie at or near their edges, and where its own levels pointed to a narrower gap. So a place that symmetry doesn't fix is usually taken from those bands, and is only rough.", "Excitations within a partly filled d shell can absorb light far below this gap.", "HSE06 with spin–orbit coupling isn't set up here for magnets.", "Spin–orbit coupling, which is left out, may change this gap.", "Coordinates of k are in the reciprocal axes of the conventional cell.", "The remaining notes are on the crystal's structure and ground state.", "Without a U, r²SCAN can turn an insulating oxide or halide with moments into a metal.", "r²SCAN can give a metal moments that are too large, or that the real one lacks, and can choose the wrong order."], "caution": "Some of these results are doubtful; see the notes after them.", "values": {"band_gap_eV": 2.98, "gap_type": "indirect", "valence_top_at": "near k = (0.2, 0, 0)", "conduction_bottom_at": "near k = (0.4, 0, 0)", "least_direct_gap_eV": 3.03, "least_direct_gap_at": "near k = (0.4, 0, 0)", "band_gap_with_spin_orbit_eV": null, "sizes_of_the_largest_moments_within_atomic_spheres_μB": {"Cu": 0.85}}, "structure": {"cell": {"a": 5.942, "c": 7.351}, "sites": [["Rb", "1a", 0, 0, 0], ["Rb", "2d", "1/3", "2/3", 0.332], ["Cu", "2d", "1/3", "2/3", 0.8506], ["Hg", "1b", 0, 0, 0.5], ["F", "3e", 0.5, 0, 0], ["F", "6i", 0.1773, 0.8227, 0.6874]], "relaxed_in": "r²SCAN", "starting_structure": "a calculated one from the Alexandria database"}, "ground_state": {"method": "r²SCAN", "program": "dft", "energy_above_hull_meV_per_atom": 25, "band_gap_eV": 0.0, "band_gap_with_spin_orbit_eV": 0.0, "magnetic_order": "ferromagnetic"}, "notes_on_the_results": {"notes": ["At their nearest, the two edges' k-points lie 0.24 Å⁻¹ apart.", "Both edges belong to the minority spin.", "HSE06's state is the lower of two that were found with the d or f orbitals filled differently, by 77 meV per atom.", "The structure was relaxed as a metal's, since r²SCAN leaves it no gap.", "The remaining notes are on the crystal's structure and ground state.", "The Cu ions lie on a symmetry axis and, by a rough count from the net moment, may have their d level partly filled, and no run started from a Jahn–Teller distortion that alternates from ion to ion. So r²SCAN could have missed a gap that needs such a distortion, or an order of the orbitals or charges.", "The ground state's Fermi level lies about 0.8 eV below a gap of about 0.7 eV, with 2 holes between them for every 15 atoms."]}, "run_times": {"this_property": ["HSE06 single point with band energies (15 atoms, 100 k-points, bands at 9 k-points, spin-polarised): 4.7 min on 16 vCPUs (Intel Xeon).", "PBEsol+U single point (15 atoms, 18 k-points, spin-polarised): 9 s on 4 vCPUs (Intel Xeon).", "PBEsol+U search for the lowest filling of the orbitals (15 atoms, 18 k-points, spin-polarised, light settings): 4.0 min on 4 vCPUs (Intel Xeon).", "PBEsol+U single point, 5 runs (15 atoms, 18 k-points, spin-polarised): 13 to 20 s each on 4 vCPUs (Intel Xeon), summing to 77 s.", "HSE06 single point with band energies (15 atoms, 100 k-points, bands at 9 k-points, spin-polarised): 2.2 min on 32 vCPUs (Intel Xeon).", "Together these used 2.8 vCPU-hours."]}}